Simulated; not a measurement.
{"formula": "NaTlNpF6", "space_group": "P-31c", "property": "magnetic ordering temperature, exchange couplings and magnons", "method": {"name": "r²SCAN+U (U = 1 eV on Np) fit to collinear orders' energies, with a classical Monte Carlo", "program": "The DFT code and UppASD 6.0.2", "known_error": "Our tests had too few crystals with such spins to give its error."}, "notes": ["These values belong to the calculated collinear order, which may well not be the real one, and another order would have others.", "The couplings are from the energies of collinear orders, with the relaxed crystal held. 10 runs were made, in cells of up to 36 atoms. The k-meshes have 15 to 32 points.", "The remaining notes are on the crystal's structure and ground state.", "The ground state's moments on neptunium are the spins alone, without the orbital moments that spin–orbit coupling brings. The real moments on neptunium, and their order, may be quite different, or they may vanish.", "With spin–orbit coupling a gap in r²SCAN+U is usually too narrow, so it needn't be nearer the real one than the gap without.", "r²SCAN+U can choose the wrong magnetic order, or give one to a crystal that really has none."], "caution": "Some of these results are doubtful; see the notes after them.", "structure": {"cell": {"a": 6.061, "c": 11.339}, "sites": [["Na", "2c", "1/3", "2/3", 0.25], ["Tl", "2b", 0, 0, 0], ["Np", "2d", "2/3", "1/3", 0.25], ["F", "12i", 0.0167, 0.3801, 0.647]], "relaxed_in": "r²SCAN+U (U = 1 eV on Np)", "starting_structure": "a calculated one from the Alexandria database"}, "values": {"curie_temperature_K": null}, "ground_state": {"method": "r²SCAN+U", "program": "dft", "energy_above_hull_meV_per_atom": 66, "magnetic_order": "ferromagnetic", "kind_of_order_is_decided_in_this_method": false}, "notes_on_the_results": {"notes": ["Because of the f moments of Np, none of the figures below is given as a value.", "They are fitted to E = −Σ J e·e over pairs of unit vectors, so a positive J favours parallel spins. There are 3 couplings, out to 9.0 Å, which take in those of longer bonds. The fit misses the energies by 0.00 meV per spin, where those energies span 0.03 meV per spin. The spins are Np 3.0 μB, by the orders' net moments. Spin–orbit coupling is left out, and the functional describes the f moments of Np badly, so what follows may be far from the truth.", "No coupling reaches 0.01 meV, so its spins are as good as free, and there are no values.", "The remaining notes are on the crystal's structure and ground state.", "The magnetic order is undecided, since the lowest states are too close to rank with confidence."]}, "run_times": {"this_property": ["r²SCAN+U single point, 3 runs (spin-polarised): from 58 s (18 atoms, 32 k-points) to 86 s (36 atoms, 16 k-points) on 4 vCPUs (Intel Xeon), summing to 3.6 min.", "r²SCAN+U single point, 7 runs (36 atoms, spin-polarised): from 15 s to 90 s (both of those: 16 k-points) on 16 vCPUs (Intel Xeon), summing to 4.8 min.", "Together these used 90 vCPU-minutes."]}}